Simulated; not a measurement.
{"formula": "SrSeO4", "space_group": "P2_1/c", "property": "relaxed structure and ground state", "method": {"name": "PBE", "program": "VASP 6.6.1", "in_general": "The crystal is relaxed with density functional theory in VASP, a plane-wave PAW code, using PBE, a GGA functional, with spin. DFT starts from a learned potential's guess (PET-MAD or PET-OMat) where that lies near the starting structure, and from the starting structure too where the guess goes far. A few collinear magnetic orders are tried wherever a moment survives, and the relaxation keeps the starting symmetry unless such an order lowers it. All this is at 0 K, for perfectly ordered crystals, without zero-point energy, spin–orbit coupling, a Hubbard U or long-range dispersion forces. VASP gives the energies, forces and stresses, and our own optimiser moves the atoms and the cell, with the stress corrected for the finite cutoff."}, "values": {"volume_Å3_per_atom": 15.31, "density_g_per_cm3": 4.17, "formation_energy_eV_per_atom": -1.674, "band_gap_eV": 3.59, "least_direct_gap_eV": 3.59, "magnetic_order": "none"}, "structure": {"cell": {"a": 6.971, "b": 7.482, "c": 8.771, "beta": 126.56}, "sites": [["Sr", "4e", 0.1866, 0.1554, 0.2822], ["Se", "4e", 0.3053, 0.6629, 0.1934], ["O", "4e", 0.1143, 0.664, 0.6127], ["O", "4e", 0.1852, 0.5049, 0.2468], ["O", "4e", 0.3322, 0.6049, 0.0229], ["O", "4e", 0.4158, 0.2134, 0.1247]], "relaxed_in": "PBE", "starting_structure": "a measured one from the Crystallography Open Database", "before_relaxation": {"space_group": "P2_1/c", "cell": {"a": 6.874, "b": 7.34, "c": 8.656, "beta": 127.08}, "sites": [["Sr", "4e", 0.1779, 0.1577, 0.2792], ["Se", "4e", 0.3078, 0.6651, 0.1936], ["O", "4e", 0.1158, 0.6625, 0.6154], ["O", "4e", 0.1932, 0.5052, 0.2484], ["O", "4e", 0.3257, 0.6094, 0.0192], ["O", "4e", 0.412, 0.2167, 0.1248]]}}, "measured": ["Measured at an unlisted temperature: a = 6.874 Å, b = 7.340 Å, c = 8.656 Å and β = 127.08° (Effenberger and Pertlik, Zeitschrift für Kristallographie, 1986; COD 9014342). The relaxed volume is 5.5% larger. In the measured cell, the relaxed fractional coordinates put every atom within 0.06 Å of its measured place."], "notes_on_the_results": {"notes": ["Relaxed SrSeO₄: space group P2_1/c, 24 atoms in the primitive cell, 15.31 Å³ per atom, 4.17 g/cm³", "Neighbours: Sr has 9 O at 2.59 to 3.06 Å [1 more O at 3.45 Å]. Se has 4 O (1 at 1.66, 2 at 1.67 and 1 at 1.68 Å) [SeO₄ tetrahedron, angles 103 to 114°]. O1 has 1 Se at 1.68 Å and 3 Sr (1 at 2.70, 1 at 2.78 and 1 at 3.06 Å). O2 has 1 Se at 1.67 Å and 2 Sr at 2.63 and 2.70 Å. O3 has 1 Se at 1.67 Å and 2 Sr at 2.59 and 2.74 Å. O4 has 1 Se at 1.66 Å and 2 Sr at 2.61 and 2.70 Å. The shortest Sr–Se distance is 3.42 Å.", "Formation energy: −1.674 eV per atom, from fcc Sr (space group Fm-3m), trigonal Se (space group P3_121) and O₂ molecules.", "Magnetism: no moments survive from a start with parallel spins.", "Band gap (PBE): 3.59 eV, direct, at Γ."]}, "run_times": {"this_calculation": ["The learned potential PET-MAD, first guess at the structure, which DFT may not use (24 atoms): 9 s on 4 vCPUs (Intel Xeon).", "VASP, PBE single point, 2 runs (24 atoms): 78 s (16 k-points, spin-polarised, light settings) and 2.6 min (60 k-points) on 32 vCPUs.", "The learned potential PET-OMat, finite-difference Hessian to precondition DFT's relaxation (24 atoms): 12 s on 4 vCPUs (AMD EPYC).", "VASP, PBE relaxation (24 atoms, 16 k-points, 5 steps): 2.9 min on 32 vCPUs (Intel Xeon).", "VASP, PBE single point with band energies (24 atoms, 30 k-points, bands at 108 k-points): 5.0 min on 32 vCPUs (AMD EPYC).", "Together these used 6.3 vCPU-hours."]}}